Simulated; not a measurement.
{"formula": "Zn(BF4)2", "space_group": "C2/c", "property": "lattice thermal conductivity", "of": {"temperature_K": 300}, "method": {"name": "the phonons' Boltzmann equation with three-phonon, four-phonon and isotope scattering, and wave-like tunnelling between branches, on forces from r²SCAN+rVV10", "program": "The DFT code, phono3py 4.13 and FourPhonon 1.3, with our own scripts for the force constants", "known_error": "In our tests near 300 K, some in PBEsol, crystals that were too anharmonic for this method or had imaginary modes came out at 0.3 to 4 times the measured value."}, "notes": ["The crystal is taken as perfectly ordered, and any mixing of its elements on one kind of site, as in a solid solution, would usually lower the conductivity, and greatly if their masses differ widely.", "An element's sites are numbered in the order in which the structure lists them.", "Wavevectors q are in the reciprocal axes of the conventional cell.", "The remaining notes are on the crystal's structure and ground state.", "The gap of a halide in r²SCAN+rVV10 is typically 25 to 35% too narrow, by our tests."], "caution": "Some of these results are doubtful; see the notes after them.", "structure": {"cell": {"a": 12.189, "b": 6.234, "c": 8.811, "beta": 131.39}, "sites": [["Zn", "4e", 0, -0.0259, 0.25], ["B", "8f", 0.0929, 0.258, 0.537], ["F", "8f", 0.0534, 0.2255, 0.1468], ["F", "8f", 0.096, 0.2344, 0.7019], ["F", "8f", 0.1675, 0.0789, 0.5389], ["F", "8f", 0.1484, 0.4477, 0.5459]], "relaxed_in": "r²SCAN+rVV10", "starting_structure": "a calculated one from the Alexandria database"}, "values": {"conductivity_W_per_m_K": null}, "ground_state": {"method": "r²SCAN+rVV10", "program": "dft", "energy_above_hull_meV_per_atom": 40, "magnetic_order": "none"}, "notes_on_the_results": {"notes": ["The conductivity isn't settled, since the calculation gives its phonons a mean width of 12.1% of their frequencies, which is too wide for the method, whose limit is 8%. That width may be the method's error, since the crystal has stiff bonds, with phonons up to 1330 cm⁻¹, and where such bonds swing, as in a molecular ion, this method can overstate four-phonon scattering. Without four-phonon scattering, whose calculated rates are unsure once they are so high, the mean width would be 5.6%. The fitted force constants give no imaginary phonon.", "Much of the heat would pass by tunnelling between modes, which this method overestimates in a crystal of weakly bound layers, chains or molecules. The solution itself came to 0.69 W/(m K), as a mean over directions. That and the figures below may be far off, and count as no values. In our tests, crystals that were too anharmonic mostly came out at 0.4 to 0.9 times their measured conductivities, but CuI at 4 times. The force constants were fitted to the forces in 70 randomly displaced supercells, with Born charges found by perturbation theory with r²SCAN.", "By direction, the solution came to 0.76 W/(m K) along a, 0.63 along b and 0.94 along c, and its principal values are 0.49, 0.63 and 0.95. The lowest lies 8° from the normal to b and c. The lowest isn't settled, since much of it is tunnelling between modes, which this method overestimates across weakly bound layers or chains. The middle principal value, 0.63, may be too high, since 65% of it is tunnelling between modes, which this method overestimates across weakly bound chains or molecules.", "The heat capacity is 2.50 MJ/(m³ K). In displacements as large as classical thermal motion's, the cubic forces are 15% of the harmonic ones. The strongest bonds set that figure, which says little of a loosely held atom. Over all the modes, most of which carry little heat, the phonons' widths are on average 12.1% of their frequencies, and would be 5.6% without four-phonon scattering. Four-phonon collisions make 34% of the scattering of those that carry the heat.", "Half of the heat is carried by phonons below 32 cm⁻¹, and nine tenths below 270, in a spectrum that reaches 1330 and whose widest gap runs from 587 to 750. Half is carried by free paths of over 3.2 nm, in modes that hold 0.99% of the heat capacity. Half is carried by phonons that are faster than 1.7 km/s, and half by those that live longer than 1.7 ps. These medians follow whichever modes still carry the heat, so more scattering can raise them.", "By frequency, in steps of 100 cm⁻¹ from zero, the shares of the heat are 77, 6, 10, 1, 1 and 1%, with 4% above 600. By branch, counted from the lowest at each wavevector, the first 6 carry 19, 30, 18, 3, 2 and 1%, and the other 60 together 27%.", "These are the 8 modes with the largest shares of the heat on this mesh of 350 wavevectors, each with its number of equivalent wavevectors, its frequency, speed and lifetime, and their joint share: branch 2 at q = (1/5, 0, 0), ×2, 13 cm⁻¹, 3.0 km/s, 9.8 ps, 4.9%; branch 3 at q = (1/5, 0, −1/5), ×2, 31 cm⁻¹, 3.9 km/s, 3.1 ps, 2.8%; branch 2 at q = (0, 0, 1/5), ×2, 22 cm⁻¹, 3.2 km/s, 5.0 ps, 2.5%; branch 2 at q = (1/5, 1/7, 0), ×4, 20 cm⁻¹, 2.2 km/s, 5.1 ps, 2.5%; branch 2 at q = (1/5, 0, −1/5), ×2, 13 cm⁻¹, 1.8 km/s, 12 ps, 2.2%; branch 3 at q = (1/5, 0, 0), ×2, 20 cm⁻¹, 2.6 km/s, 5.1 ps, 1.9%; branch 3 at q = (1/5, 1/7, −1/5), ×4, 35 cm⁻¹, 3.1 km/s, 1.9 ps, 1.8%; branch 3 at q = (0, 1/7, 0), ×2, 15 cm⁻¹, 1.9 km/s, 8.4 ps, 1.7%. The modes nearest Γ also stand for the longer waves that the mesh misses, so their shares, and those of the lowest frequencies, depend on the mesh. The four-phonon rates are sampled at random, so the lifetime and share of a mode that is scattered mostly that way can be far off.", "It would be 29% higher without four-phonon scattering, 1% higher with one isotope of each element, and the same by relaxation times, which treat every collision as resisting the flow. Tunnelling between modes gives 56% of it, or 0.39 W/(m K), which is left out of the shares of the heat above. Our own correction for the longest sound waves, which phono3py's mesh samples poorly, gives 6% of the conductivity. In grains of 100 nm, whose walls scatter every phonon, it is 0.67 W/(m K), or 97% as much. That includes 0.39 W/(m K) of tunnelling, which was calculated again with the walls' scattering added to the modes' widths. Of the heat in those grains, tunnelling aside, half is carried below 35 cm⁻¹ and nine tenths below 278, and the lowest three branches carry 65%. Tunnelling isn't calculated again for the mean values without four-phonon scattering and with one isotope of each element, but is held at 0.39 W/(m K).", "By the fitted force constants, the lowest optical mode at Γ is 54 cm⁻¹, with 54% of its kinetic energy on Zn and 43% on F (18% on F4 and 12% on F3); and the lowest mode of the waves that double the cell, at q = (1, 0, 1/2), is 37 cm⁻¹, with 49% of its kinetic energy on Zn and 46% on F (15% on F3 and 11% on F2). Under 40 cm⁻¹ the fit can be off by tens of cm⁻¹, and can hide a weak instability. A mode can be low because its atoms are heavy, so these shares needn't show which atom is held most loosely.", "At 300 K its phonons are strongly damped. Heat then also shifts their frequencies, which is left out, and can change the value by a third or more. The widths and the four-phonon share may be too high, and the conductivity too low, since the crystal has stiff bonds, with phonons up to 1330 cm⁻¹, and where such bonds swing, as in a molecular ion, this method can overstate four-phonon scattering.", "A separate calculation of its harmonic spectrum, by frozen waves, found no imaginary mode at its own wavevectors.", "The remaining notes are on the crystal's structure and ground state.", "The crystal lies 40 meV per atom above another structure of this formula, one from our own calculations in space group P-3."]}, "run_times": {"this_property": ["Drawing of randomly displaced supercells: 2 s on 4 vCPUs (AMD EPYC).", "r²SCAN+rVV10 single point, 74 runs: from 5 s (88 atoms, 2 k-points) to 23 s (110 atoms, 2×2×2 k-mesh) on 16 vCPUs (AMD EPYC), summing to 13 min.", "r²SCAN DFPT permittivity and Born charges with their ground state (22 atoms, 45 k-points, further k-points of its own for the field's response): 13 s on 16 vCPUs (AMD EPYC).", "phono3py and FourPhonon, phonon Boltzmann transport with three-phonon scattering and randomly sampled four-phonon processes, after a fit of force constants to given forces (22 atoms, 350 three-phonon q-points): 9.3 min on 16 vCPUs (AMD EPYC).", "Together these used 6.1 vCPU-hours."]}}